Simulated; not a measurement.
{"series": "Core levels of the products of the adsorption of the methylsilanes on bare Ir(111)", "what_changes": "the number of methyl groups", "about": "These values are gathered from the members' own records, and the series may have further members that aren't given here. A pair of members is compared in the methods that have both. The methods disagree on it if two put it in opposite orders, each by more than any stated margin, and it's otherwise too close to tell if one is within that margin. Signs are counted likewise. A percentage is null where the mean size is within the margin. Agreement between methods doesn't show that they're right.", "quantities": [{"quantity": "Si 2p3/2 binding energy from the Fermi level, in eV", "methods_and_checks": ["Plane-wave PAW DFT in VASP 6.6.1, as the difference of total energies with and without a core hole, corrected on a surface for the hole's periodic images. Each functional takes the same structure, which r²SCAN+rVV10 in our DFT code relaxed, mostly from a learned potential's proposal. Each element's binding energies are tied to one measured line, so the functionals' agreement on their size shows little, and it's their changes between members that test them. The runs have a frozen core, and on our test molecules r²SCAN's 2p shifts of Al, Si, P and S were on average 6 to 7% larger than all-electron PySCF's, by up to 0.6 eV, and some metals' were off by as large a share or more. A small shift whose initial- and final-state parts nearly cancel can be off by a larger one. A member with unlike atoms of an element gives the sort that its note names. Unless the quantity names an element, that atom can be of another element from one member to the next, as the one that binds comes first. Outside metals each face has its own zero, its vacuum level, so a change of binding energy between faces includes that of their potentials, and spectra wouldn't show it as it stands. Members can differ in their site and coverage, and their own records have the known errors."], "members": [{"member": "SiH4", "note": "2p3/2 of Si in SiH, bonded to H, and to 3 Ir of the surface; its sort is unchecked against measurements", "r²SCAN": 99.86, "RPBE": 99.88, "PBEsol": 99.94}, {"member": "SiHMe3", "note": "2p3/2 of Si in C3H9Si, bonded to 3 C, and to Ir of the surface; its sort is unchecked against measurements", "r²SCAN": 98.97, "RPBE": 99.05, "PBEsol": 99.04}], "agreement": {"margin": 0.1, "all methods": {"on_each_member's_sign": {"agree": 2, "disagree": 0}, "on_each_pair's_order": {"agree": 1, "disagree": 0}}, "RPBE against r²SCAN": {"on_each_member's_sign": {"agree": 2, "disagree": 0}, "on_each_pair's_order": {"agree": 1, "disagree": 0}, "mean_difference": 0.05, "mean_absolute_difference_as_percent_of_the_mean_size": 0.1, "mean_absolute_difference_in_changes_between_members_as_percent_of_their_mean_size": 6.7}, "PBEsol against r²SCAN": {"on_each_member's_sign": {"agree": 2, "disagree": 0}, "on_each_pair's_order": {"agree": 1, "disagree": 0}, "mean_difference": 0.075, "mean_absolute_difference_as_percent_of_the_mean_size": 0.1, "mean_absolute_difference_in_changes_between_members_as_percent_of_their_mean_size": 1.1}}}, {"quantity": "shift of the named atom's line from the free molecule's, in eV", "methods_and_checks": ["Plane-wave PAW DFT in VASP 6.6.1, as the difference of total energies with and without a core hole, corrected on a surface for the hole's periodic images. Each functional takes the same structure, which r²SCAN+rVV10 in our DFT code relaxed, mostly from a learned potential's proposal. Each element's binding energies are tied to one measured line, so the functionals' agreement on their size shows little, and it's their changes between members that test them. The runs have a frozen core, and on our test molecules r²SCAN's 2p shifts of Al, Si, P and S were on average 6 to 7% larger than all-electron PySCF's, by up to 0.6 eV, and some metals' were off by as large a share or more. A small shift whose initial- and final-state parts nearly cancel can be off by a larger one. A member with unlike atoms of an element gives the sort that its note names. Unless the quantity names an element, that atom can be of another element from one member to the next, as the one that binds comes first. Outside metals each face has its own zero, its vacuum level, so a change of binding energy between faces includes that of their potentials, and spectra wouldn't show it as it stands. Members can differ in their site and coverage, and their own records have the known errors."], "members": [{"member": "SiH4", "note": "2p3/2 of Si in SiH, bonded to H, and to 3 Ir of the surface; counted from free SiH4's Si bonded to 4 H; its sort is unchecked against measurements", "r²SCAN": -1.68, "RPBE": -1.87, "PBEsol": -1.52}, {"member": "SiHMe3", "note": "2p3/2 of Si in C3H9Si, bonded to 3 C, and to Ir of the surface; counted from free SiHMe3's Si bonded to H and 3 C; its sort is unchecked against measurements", "r²SCAN": -1.43, "RPBE": -1.52, "PBEsol": -1.31}], "agreement": {"margin": 0.1, "all methods": {"on_each_member's_sign": {"agree": 2, "disagree": 0}, "on_each_pair's_order": {"agree": 1, "disagree": 0}}, "RPBE against r²SCAN": {"on_each_member's_sign": {"agree": 2, "disagree": 0}, "on_each_pair's_order": {"agree": 1, "disagree": 0}, "mean_difference": -0.14, "mean_absolute_difference_as_percent_of_the_mean_size": 9.0, "mean_absolute_difference_in_changes_between_members_as_percent_of_their_mean_size": 40.0}, "PBEsol against r²SCAN": {"on_each_member's_sign": {"agree": 2, "disagree": 0}, "on_each_pair's_order": {"agree": 1, "disagree": 0}, "mean_difference": 0.14, "mean_absolute_difference_as_percent_of_the_mean_size": 9.0, "mean_absolute_difference_in_changes_between_members_as_percent_of_their_mean_size": 16.0}}}, {"quantity": "shift from the substrate's own line, of a surface atom that the species has changed, in eV", "methods_and_checks": ["Plane-wave PAW DFT in VASP 6.6.1, as the difference of total energies with and without a core hole, corrected on a surface for the hole's periodic images. Each functional takes the same structure, which r²SCAN+rVV10 in our DFT code relaxed, mostly from a learned potential's proposal. Each element's binding energies are tied to one measured line, so the functionals' agreement on their size shows little, and it's their changes between members that test them. The runs have a frozen core, and on our test molecules r²SCAN's 2p shifts of Al, Si, P and S were on average 6 to 7% larger than all-electron PySCF's, by up to 0.6 eV, and some metals' were off by as large a share or more. A small shift whose initial- and final-state parts nearly cancel can be off by a larger one. A member with unlike atoms of an element gives the sort that its note names. Unless the quantity names an element, that atom can be of another element from one member to the next, as the one that binds comes first. Outside metals each face has its own zero, its vacuum level, so a change of binding energy between faces includes that of their potentials, and spectra wouldn't show it as it stands. Members can differ in their site and coverage, and their own records have the known errors."], "members": [{"member": "SiH4", "note": "4f7/2 of surface Ir bonded to H and 9 Ir, and to Si of the species; its sort is unchecked against measurements", "r²SCAN": -0.02, "RPBE": -0.04, "PBEsol": -0.07}, {"member": "SiHMe3", "note": "4f7/2 of surface Ir bonded to H and 9 Ir, and to Si of the species; its sort is unchecked against measurements", "r²SCAN": -0.39, "RPBE": -0.39, "PBEsol": -0.41}], "agreement": {"margin": 0.1, "all methods": {"on_each_member's_sign": {"agree": 1, "disagree": 0, "too_close_to_tell": 1}, "on_each_pair's_order": {"agree": 1, "disagree": 0}}, "RPBE against r²SCAN": {"on_each_member's_sign": {"agree": 1, "disagree": 0, "too_close_to_tell": 1}, "on_each_pair's_order": {"agree": 1, "disagree": 0}, "mean_difference": -0.01, "mean_absolute_difference_as_percent_of_the_mean_size": 4.9, "mean_absolute_difference_in_changes_between_members_as_percent_of_their_mean_size": 5.4}, "PBEsol against r²SCAN": {"on_each_member's_sign": {"agree": 1, "disagree": 0, "too_close_to_tell": 1}, "on_each_pair's_order": {"agree": 1, "disagree": 0}, "mean_difference": -0.035, "mean_absolute_difference_as_percent_of_the_mean_size": 17.1, "mean_absolute_difference_in_changes_between_members_as_percent_of_their_mean_size": 8.1}}}]}